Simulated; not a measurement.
{"formula": "SnB2O3F2", "space_group": "P31m", "property": "Raman spectrum", "method": {"name": "harmonic modes at Γ, from force constants by displacements in r²SCAN+rVV10, and Born charges and Raman tensors by perturbation theory in r²SCAN, with Placzek's formula for a powder's areas at 532 nm and 300 K, off resonance", "program": "Our DFT code, with our own scripts for the modes, their symmetries and their areas", "known_error": "In our tests on 40 insulators, half of 110 measured Raman lines were met within 1.4%, and nine in ten within 7%; the line of largest area was the one that is measured strongest in 8 of 10 crystals (whose spectra we took from memory), and no efficiency was set against a measured one."}, "notes": ["Strongest means of largest area. Widths aren't calculated, and a narrow line may stand taller.", "Only a few kinds of bond are examined in naming a mode's motion, so it may also stretch others.", "The values leave out spin–orbit coupling.", "The remaining notes are on the crystal's structure and ground state.", "The gap in r²SCAN+rVV10 is typically 20 to 30% too narrow, by our tests."], "caution": "Some of these results are doubtful; see the notes after them.", "structure": {"cell": {"a": 4.497, "c": 4.67}, "sites": [["Sn", "1a", 0, 0, 0], ["B", "2b", "1/3", "2/3", 0.4104], ["O", "3c", 0.3924, 0, 0.3059], ["F", "2b", "1/3", "2/3", 0.7148]], "relaxed_in": "r²SCAN+rVV10", "starting_structure": "a calculated one from the Open Quantum Materials Database"}, "values": {"lines_allowed_by_symmetry": 11, "strongest_line_cm-1": 127, "strongest_line_percent_of_area": 27, "strongest_line_efficiency_1e-9_per_cm_per_sr": 32, "total_efficiency_1e-9_per_cm_per_sr": 120, "lines": [{"frequency_cm-1": 127, "symmetry": "E", "area_percent_of_strongest": 100, "kinetic_energy_and_motion": "Sn 46%, O 27%, F 17%"}, {"frequency_cm-1": 182, "symmetry": "A1", "area_percent_of_strongest": 91, "kinetic_energy_and_motion": "Sn 46%, O 26%, F 22%"}, {"frequency_cm-1": 217, "symmetry": "E", "area_percent_of_strongest": 72, "kinetic_energy_and_motion": "F 63%, O 36%"}, {"frequency_cm-1": 328, "symmetry": "E", "area_percent_of_strongest": 3, "kinetic_energy_and_motion": "F 78%, O 18%"}, {"frequency_cm-1": 400, "symmetry": "A1", "area_percent_of_strongest": 72, "kinetic_energy_and_motion": "O 89%"}, {"frequency_cm-1": 520, "symmetry": "E", "area_percent_of_strongest": 3, "kinetic_energy_and_motion": "O 70%, F 21%"}, {"frequency_cm-1": 730, "symmetry": "A1", "area_percent_of_strongest": "<1", "kinetic_energy_and_motion": "O 57%, F 42%"}, {"frequency_cm-1": 745, "symmetry": "E", "area_percent_of_strongest": 6, "kinetic_energy_and_motion": "O 82%, B 15%"}, {"frequency_cm-1": 908, "symmetry": "E", "area_percent_of_strongest": "<1", "kinetic_energy_and_motion": "B 59%, O 41%; stretches B–O"}, {"frequency_cm-1": 973, "symmetry": "E", "area_percent_of_strongest": 20, "kinetic_energy_and_motion": "B 93%; stretches B–O"}, {"frequency_cm-1": 1021, "symmetry": "A1", "area_percent_of_strongest": 3, "kinetic_energy_and_motion": "B 83%; stretches B–F"}], "optical_modes_by_where_symmetry_allows_them": {"Raman and infrared": "4A1 + 7E", "neither Raman nor infrared": "3A2"}, "mean_electronic_permittivity": 3.32}, "ground_state": {"method": "r²SCAN+rVV10", "program": "our DFT code", "energy_above_hull_meV_per_atom": 0, "magnetic_order": "none"}, "repeats": [{"of": "the Raman spectrum", "report": ["The force constants were calculated again, by displacements in VASP with r²SCAN+rVV10, on the first calculation's structure, with no atom relaxed again. The highest mode lies at 1010 cm⁻¹. The line at 127 cm⁻¹ moves to 128. Both programs then gave strengths in PBEsol, VASP from the permittivity with the atoms moved along a mode, and VASP's is 1.00 times our DFT code's for the line at 128 cm⁻¹ and 1.01 times our DFT code's for the line at 182 cm⁻¹. With the new frequencies, the strongest line is then at 128 cm⁻¹, and has an efficiency of 31.3 × 10⁻⁹ per cm and steradian. VASP repeated the strengths of 2 lines alone, and any other line keeps the first calculation's, at its new frequency. Each line's motion is the first calculation's, so a different mixing of the modes of one symmetry would go unseen. A repeated strength is our DFT code's in r²SCAN, scaled by the two programs' ratio in PBEsol, so an error that our DFT code makes only in r²SCAN would go unseen.", "A value that rests on strengths which weren't repeated (here the scattering efficiency of all the Raman lines above 50 cm⁻¹, longitudinal ones aside; the share of the strongest Raman line in the spectrum's area) isn't checked by this."], "run_times": {"this_calculation": ["Our DFT code, PBEsol DFPT Raman tensors and χ⁽²⁾ with their ground state (8 atoms, 4×4×4 k-mesh, 5×5×5 k-mesh for the density and further k-points of its own for the field's response): 26 s on 16 vCPUs (Intel Xeon)."]}}], "notes_on_the_results": {"notes": ["The line at 182 cm⁻¹ is 91% as strong as the strongest, so a small error could make them change places.", "Polar modes are given at their transverse frequencies, with only the Raman area that is scattered within about 15 cm⁻¹ of those. Their longitudinal and oblique waves scatter at other frequencies, up to 1187 cm⁻¹, and are left out of the lines, the total and the shares.", "A separate calculation of its harmonic spectrum, by frozen waves, found no imaginary mode at its own wavevectors."]}, "run_times": {"this_property": ["Our DFT code, r²SCAN+rVV10 finite-difference Γ-point phonons with their ground state (8 atoms, 5×5×5 k-mesh): 10 s on 16 vCPUs (AMD EPYC).", "Our DFT code, r²SCAN DFPT permittivity and Born charges with their ground state (8 atoms, 5×5×5 k-mesh, further k-points of its own for the field's response): 7 s on 4 vCPUs (AMD EPYC).", "Our DFT code, r²SCAN DFPT Raman tensors and χ⁽²⁾ with their ground state (8 atoms, 4×4×4 k-mesh, further k-points of its own for the field's response): 10 s on 16 vCPUs (AMD EPYC).", "Together these used 5.8 vCPU-minutes."]}}